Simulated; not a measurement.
{"series": "In on Sb's site in different crystals", "what_changes": "the host, in order of its band gap", "about": "These values are gathered from the members' own records, and the series may have further members that aren't given here. A pair of members is compared in the methods that have both. The methods disagree on it if two put it in opposite orders, each by more than any stated margin, and it's otherwise too close to tell if one is within that margin. Signs are counted likewise. A percentage is null where the mean size is within the margin. Agreement between methods doesn't show that they're right.", "quantities": [{"quantity": "the acceptor level, at which it turns negative, in eV above the valence-band top", "methods_and_checks": ["Each member is one guest atom in a supercell at one k-point, corrected for the cell's size, and usually by a larger cell in r²SCAN, which in narrow gaps has four. With VASP its structures were searched for in PBEsol and relaxed in r²SCAN, with rVV10 where that is named. The hybrids HSE06 and DD-RSH-CAM, in our DFT code, start mainly from those and from each other's, and r²SCAN's levels are set against HSE06's band edges, so the three aren't independent. Spin–orbit coupling is left out. Where an element has several sites, members may be on different ones. A value that isn't settled is left out, and the members' own records have further doubts. On 104 measured levels r²SCAN was 14% of the gap off on average, which passed our mark. It missed on 3d metals on a site and in Ge. On 105 measured levels HSE06 was 13% of the gap off on average, which passed our mark. It missed on 3d metals on a site, on interstitials and in Ge. On 98 measured levels DD-RSH-CAM was 16% of the gap off on average, which passed our mark. It missed on 3d metals on a site, on interstitials, in Ge, on single acceptors, on interstitial hydrogen and on 3d metals. The tests of the method as it's run here weren't blind: the calculation, and our rules for which values count, were refined after results on those cases had been seen, though nothing was fitted to them. In earlier blind tests against measurement, all three passed our mark on hydrogen and missed it on single donors, and r²SCAN passed it on 3d metals and missed it on single acceptors. A level in the gap is never negative, so the tally of signs says nothing here."], "members": [{"member": "Sb2Te3 (R-3m)", "note": "None is counted, though there may be one, in r²SCAN+rVV10 and DD-RSH-CAM. It isn't settled in HSE06."}, {"member": "BiSbTe3 (P2/m)", "note": "It is (0/−2) in HSE06. None is counted, though there may be one, in r²SCAN+rVV10. It isn't settled in DD-RSH-CAM.", "HSE06": 0.55}, {"member": "Sb2Se3 (Pnma)", "note": "It is (0/−2) in HSE06 and DD-RSH-CAM. None is counted, though there may be one, in r²SCAN+rVV10.", "HSE06": 1.24, "DD-RSH-CAM": 1.19}, {"member": "Sb2S3 (Pnma)", "note": "It is (0/−2) in each method.", "r²SCAN+rVV10": 1.46, "HSE06": 1.48, "DD-RSH-CAM": 1.47}], "agreement": {"margin": 0.05, "all methods": {"on_each_member's_sign": {"agree": 2, "disagree": 0}, "on_each_pair's_order": {"agree": 1, "disagree": 0}}, "DD-RSH-CAM against HSE06": {"on_each_member's_sign": {"agree": 2, "disagree": 0}, "on_each_pair's_order": {"agree": 1, "disagree": 0}, "mean_difference": -0.03, "mean_absolute_difference_as_percent_of_the_mean_size": 2.2, "mean_absolute_difference_in_changes_between_members_as_percent_of_their_mean_size": 16.7}}}, {"quantity": "formation energy from the elements at 0 K, with the Fermi level in mid-gap, in eV", "methods_and_checks": ["The guest comes from its element at 0 K, and any atom that it replaces returns to its own, so no compound limits their chemical potentials. The Fermi level is in the middle of HSE06's gap, and each method has its own lowest charge there. The elements have r²SCAN's structures and magnetic orders in each method, but for weak moments and moves worth under 0.05 eV, and any change that r²SCAN found in a larger supercell is added in each. Unless it's noted otherwise, the r²SCAN and rev-vdW-DF2 values are VASP's, shifted by our DFT code's difference from it on single points in r²SCAN. The HSE06 value comes from the same code and supercells as its levels, with no dispersion forces. The rev-vdW-DF2 value comes from single points in VASP on r²SCAN's structures and spins, at each charge within 0.5 eV of the lowest in r²SCAN. HSE06's and rev-vdW-DF2's formation energies haven't been checked against measurements."], "members": [{"member": "Sb2Te3 (R-3m)", "r²SCAN+rVV10": -0.61, "rev-vdW-DF2": -0.33}, {"member": "BiSbTe3 (P2/m)", "r²SCAN+rVV10": -0.54, "HSE06": -0.49, "rev-vdW-DF2": -0.25}, {"member": "Sb2Se3 (Pnma)", "r²SCAN+rVV10": -0.53, "HSE06": -0.47, "rev-vdW-DF2": -0.21}, {"member": "Sb2S3 (Pnma)", "r²SCAN+rVV10": -0.58, "HSE06": -0.5, "rev-vdW-DF2": -0.22}], "agreement": {"margin": 0.1, "all methods": {"on_each_member's_sign": {"agree": 4, "disagree": 0}, "on_each_pair's_order": {"agree": 0, "disagree": 0, "too_close_to_tell": 6}}, "rev-vdW-DF2 against r²SCAN+rVV10": {"on_each_member's_sign": {"agree": 4, "disagree": 0}, "on_each_pair's_order": {"agree": 0, "disagree": 0, "too_close_to_tell": 6}, "mean_difference": 0.312, "mean_absolute_difference_as_percent_of_the_mean_size": 55.3, "mean_absolute_difference_in_changes_between_members_as_percent_of_their_mean_size": null}, "HSE06 against r²SCAN+rVV10": {"on_each_member's_sign": {"agree": 3, "disagree": 0}, "on_each_pair's_order": {"agree": 0, "disagree": 0, "too_close_to_tell": 3}, "mean_difference": 0.0633, "mean_absolute_difference_as_percent_of_the_mean_size": 11.5, "mean_absolute_difference_in_changes_between_members_as_percent_of_their_mean_size": null}}}]}